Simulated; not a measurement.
{"formula": "RbAsF6", "space_group": "R-3", "property": "spin–orbit splittings at the band edges", "method": {"name": "r²SCAN with spin–orbit coupling", "program": "dft", "known_error": "In our tests on 11 semiconductors with no atom heavier than tellurium, r²SCAN's split-off energies were typically 5% under the measured ones (in Carrier and Wei, arXiv:cond-mat/0403409), while its gaps are usually too narrow, and its spin splittings have had only one test against measurement (Sakano et al., arXiv:1205.3005)."}, "notes": ["The bands, and so the gap, were made self-consistent with spin–orbit coupling, with no atom moved.", "The crystal has an inversion, which with time reversal keeps every level twofold, so no band's spins are split.", "The remaining notes are on the crystal's structure and ground state.", "The gap of a halide in r²SCAN is typically 25 to 35% too narrow, by our tests."], "values": {"r²SCAN_gap_without_the_coupling_eV": 6.65, "r²SCAN_gap_with_the_coupling_eV": 6.65, "valence_top_at": "Γ", "conduction_bottom_at": "Γ", "valence_spin_splitting_meV": 0, "valence_spin_splitting_coefficient_α_eV_Å": 0, "conduction_spin_splitting_meV": 0, "conduction_spin_splitting_coefficient_α_eV_Å": 0}, "structure": {"cell": {"a": 7.459, "c": 7.481}, "sites": [["Rb", "3a", 0, 0, 0], ["As", "3b", 0, 0, 0.5], ["F", "18f", 0.0612, 0.2126, 0.6357]], "relaxed_in": "r²SCAN", "starting_structure": "a calculated one from the Materials Project"}, "ground_state": {"method": "r²SCAN", "program": "dft", "energy_above_hull_meV_per_atom": 0, "magnetic_order": "none"}, "notes_on_the_results": {"notes": ["Without the coupling, neither edge is a threefold level that lies clear of the other bands, so no split-off energy is given."]}, "run_times": {"this_property": ["r²SCAN+SOC single point with band energies (8 atoms, 81 k-points, with a search for the band edges over many further k-points): 7 s on 16 vCPUs (AMD EPYC)."]}}